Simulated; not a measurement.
{"formula": "K4CuNi3F12", "space_group": "Im-3m", "property": "effective masses", "method": {"name": "r²SCAN+U without spin–orbit coupling or phonons, as the bare bands' conductivity masses, averaged over each edge's carriers at 300 K", "program": "The DFT code and BoltzTraP2 26.3.1"}, "notes": ["The distance to the next band is the least at one k-point, among the states within 0.1 eV of the edge.", "The masses are averaged over magnetic domains.", "A density-of-states mass is that of one band with both spins which would hold as many carriers.", "The moments are held in their order, which a real crystal may have lost at 300 K. Another order, even of nearly the same energy, can halve or double a heavy mass.", "The calculated cell is nearly 4 copies of a smaller one. That folds the bands, so the next band can be the same one, brought from another wavevector.", "These masses can depend strongly on the U, and with the same U two codes differed by a quarter in one of our tests. Real carriers in such a crystal may hop as small polarons, which are left out.", "The remaining notes are on the crystal's structure and ground state.", "r²SCAN+U can choose the wrong magnetic order, or give one to a crystal that really has none."], "caution": "Some of these results are doubtful; see the notes after them.", "values": {"electron_mass_mₑ": 10, "electron_density_of_states_mass_mₑ": 8.8, "effective_density_of_conduction_states_at_300_K_per_cm3": 6.6e+20, "distance_to_the_next_conduction_band_of_its_spin_eV": 3.03, "distance_to_the_conduction_bottom_of_the_other_spin_eV": 2.09, "hole_mass_mₑ": 5.2, "hole_density_of_states_mass_mₑ": 7.3, "effective_density_of_valence_states_at_300_K_per_cm3": 5e+20, "distance_to_the_next_valence_band_of_its_spin_eV": 1.06, "distance_to_the_valence_top_of_the_other_spin_eV": 0.46}, "structure": {"cell": {"a": 8.032}, "sites": [["K", "8c", 0.25, 0.25, 0.25], ["Cu", "2a", 0, 0, 0], ["Ni", "6b", 0, 0.5, 0.5], ["F", "12d", 0.25, 0, 0.5], ["F", "12e", 0.2508, 0, 0]], "relaxed_in": "r²SCAN+U (U = 2.4 eV on Ni)", "starting_structure": "a calculated one from the Alexandria database"}, "ground_state": {"method": "r²SCAN+U", "program": "dft", "energy_above_hull_meV_per_atom": 13, "magnetic_order": "ferrimagnetic"}, "notes_on_the_results": {"notes": ["The gap of these bands, 0.95 eV, is well under HSE06's, 4.15, but HSE06 can overstate the gaps of such compounds, so either may be the nearer.", "The remaining notes are on the crystal's structure and ground state.", "In its magnetic order, a distortion strains the crystal by up to 2.0% and shifts atoms by up to 0.08 Å, which is averaged out in the structure that is given.", "The crystal has moments on Cu, which has no U, and in our tests on such compounds the gap in r²SCAN+U was typically a third of HSE06's."], "on_the_method": {"known_error": "We have no test on magnets or on bands as narrow as its electrons' and holes', whose masses depend strongly on the functional and the U, and whose real carriers often hop as small polarons."}}, "run_times": {"this_property": ["r²SCAN+U single point with band energies, 5 runs (20 atoms, 6×6×6 k-mesh, spin-polarised): from 29 s (bands at 27 k-points) to 2.2 min (bands at 320 k-points) on 16 vCPUs (Intel Xeon), summing to 5.9 min.", "BoltzTraP2, band interpolation and Boltzmann transport (20 atoms, 3 bands, 331 irreducible k-points): 4 s on 4 vCPUs (Intel Xeon).", "Together these used 95 vCPU-minutes."]}}